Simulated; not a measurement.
{"material": "amorphous Sc₀.₇La₀.₃O₁.₅ on GaN", "family": "amorphous insulators on GaN and silicon carbide", "design": {"channel": "GaN", "host": "Sc", "guest": "La", "share": 0.3, "nitrogen": 0}, "what": "band alignment of amorphous Sc₀.₇La₀.₃O₁.₅ on GaN(0001)", "method": "The line-up is the mean of 10 stacks in r²SCAN, and the insulator's edges are the median of 5 vibrating cells in dielectric-dependent PBE0. All were quenched with the learned potential PET-MAD. The channel's edges are HSE06's, with spin–orbit coupling. The code is our DFT code, but for the channel's lattice and spin–orbit shift and the permittivity, which are VASP's. The interfaces are abrupt, with no interlayer. A stack has a gap if r²SCAN gives it over 0.3 eV at its one k-point. The others are averaged in, and the barriers are unsound if they are the majority. VASP is version 6.6.1, in our patched build r9 for the channel, and our patched build r10 for the permittivity. Stacks and cells of the glass are tested by their structures, with limits of our own, and those that fail are left out of the means. A stack fails if no chain of bonds leads through its insulator, if it holds a molecule of N₂, or if it partly crystallised. A cell of the glass fails for either of the last two reasons, and also counts as partly crystallised if neighbouring cations' bond-order vectors q₆ overlap by over 0.5 on average. One with a bond between two anions is also run in r²SCAN on 2×2×2 k-points, and fails unless it has a gap of at least 0.5 eV there. Any that fail several tests are counted under only one. The method's own check against measurements was made without these tests. In 1 of the 5 cells of the glass that count, the relaxation stopped with a force of over 0.1 eV/Å left. The largest is 0.35 eV/Å. PET-MAD gives forces in two ways, as the gradient of its energy and by a quicker direct prediction, which needn't agree with it. The glass alone was quenched with the gradient. The stacks, and the glasses in the method's own check against measurements, were quenched with the direct forces. On average, the middles of the stacks' films are 93% as dense as the glass. The optical permittivity is from r²SCAN in VASP.", "check_against_measurements": {"summary": "Barriers for holes were compared with 18 photoemission values from three groups, mostly of simple oxides on GaN. A change of insulator within one group's values was 0.63 eV off, against 1.03 eV for predicting no change, but among the metal oxides alone it was hardly better than predicting no change. Barriers for electrons failed the same check (1.6 eV off, no better than no change), and oxynitrides, the interface's own dipole and the other properties are unchecked.", "properties": {"barrier for holes": {"bar": "missed, with an error in a change of 0.63 eV, where 0.5 was allowed and predicting no change gives 1.03", "least_change_taken_as_resolved": "0.65 eV"}}, "failed": {"barrier for electrons": "an error in a change of 1.63 eV, against a bar of 0.50 and 1.60 for predicting no change"}}, "known_limit": "Against 12 measured cases on GaN and SiC, ten of this method's conduction edges were within about 0.8 eV, as often high as low. MgO's was about 3 eV too low, and that of an oxide of Al and Ti 1.5 eV too high. So a change in the barrier for electrons between insulators was no better than predicting none.", "caveats": ["By our own rule, a cell is partly crystallised if its cations' strongest Bragg peak is over half a perfect crystal's. Glassy ones have 0.15 to 0.4 of it, and some lie between.", "The hybrid's gaps of these glasses can miss those of real films by about 2 eV either way. Silica's is 9.9 eV against a measured 8.9 (Afanas'ev and Stesmans, 2000), and MgO's barriers on GaN are 2.3 eV for holes and 0.1 for electrons, against a measured 1.2 and 2.8 (Supardan and colleagues, 2019)."], "percent_of_stacks_with_a_gap": 100.0, "channel_gap_ev": 3.154, "values": {"electron_barrier_ev": 1.612, "hole_barrier_ev": 0.816, "insulator_gap_ev": 5.583, "density_g_cm3": 4.489, "optical_permittivity": 4.085}, "standard_errors_of_sampling": {"electron_barrier_ev": 0.126, "hole_barrier_ev": 0.085, "insulator_gap_ev": 0.105, "density_g_cm3": 0.02, "optical_permittivity": 0.022}, "tests_of_the_structures": {"stacks": {"calculated": 10, "passed": 10}, "cells_of_the_glass": {"calculated": 6, "passed": 5, "partly_crystallised": 1}}, "definitions": "The barrier for holes is the channel's valence edge less the insulator's, and that for electrons is the insulator's conduction edge less the channel's. By our own rule, the glass's valence edge passes over one filled level for every 20 anions, which in oxides usually puts it 0.2 to 0.7 eV under the highest, and with nitrogen can put it further. Its conduction edge passes over up to as many empty levels that are spread over fewer than ten atoms.", "run_times": ["r²SCAN and HSE06 on the channel's crystal in our DFT code (4 atoms): 11 s on 16 vCPUs (Intel Xeon).", "melt and quench of the insulator on the channel with PET-MAD, 10 runs (277 atoms): 1,142 to 1,616 s each on 16 vCPUs (AMD EPYC).", "r²SCAN relaxation of the stack in our DFT code, 10 runs (367 atoms): 373 to 1,009 s each on 16 vCPUs (AMD EPYC, Intel Xeon).", "melt, quench and vibrations of the glass with PET-MAD, on its energy's gradient, 6 runs (100 atoms): 1,749 to 1,962 s each on 4 vCPUs (Intel Xeon).", "r²SCAN relaxation of the glass in our DFT code, 6 runs (100 atoms): 109 to 480 s each on 16 vCPUs (AMD EPYC).", "levels of the glass in our DFT code, once with HSE06 and twice with dielectric-dependent PBE0, 6 runs (100 atoms): 213 to 398 s each on 16 vCPUs (AMD EPYC, Intel Xeon)."]}